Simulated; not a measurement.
{"material": "amorphous Si₀.₈Tm₀.₂O₁.₉ on In₂AsP", "family": "amorphous insulators on silicon, germanium and other cubic channels", "design": {"channel": "In2AsP", "host": "Si", "guest": "Tm", "share": 0.2, "nitrogen": 0}, "what": "one periodic stack of amorphous Si₀.₈Tm₀.₂O₁.₉ and In₂AsP(001), with two interfaces", "formula": "In48Tm12As20O126P20Si48", "method": "A stack is periodic, with two abrupt interfaces on In₂AsP(001), and has no native oxide, interlayer, hydrogen or fixed charge. Both of the channel's faces end in In. The insulator has just enough extra anions to take the electrons of the faces' cut bonds. The channel is an unstrained, ordered cell of eight atoms, and not a random alloy. The insulator was melted and quenched between the faces by the learned potential PET-MAD, with every mass set to 25 u, under restraints that keep the channel whole, its back bonds free of anions, the anions apart and the film unpolarised. Then r²SCAN relaxed it for up to about eight steps at one k-point, with the channel's inner planes held, and lined up the two sides by the potentials at their atoms. The insulator's edges are medians over 6 cells of the glass alone, which PET-MAD quenched and r²SCAN relaxed. They are from PBE0 with 1/ε∞ of exact exchange, in one snapshot of PET-MAD's zero-point and 300 K vibrations. The channel's edges are HSE06's at r²SCAN's lattice, with the valence edge raised as spin–orbit coupling raises r²SCAN's. The code is our DFT code, but for the channel's lattice and spin–orbit shift and the glass's ε∞, which are VASP's.", "check_against_measurements": {"summary": "This method failed its check, against internal photoemission from one group on 12 channels and photoemission from seven groups on silicon. Between channels, a change in the insulator's conduction edge over the channel's valence edge was 0.68 eV off (root mean square), where 0.5 was allowed and predicting no change gives 0.70. A change of insulator was 0.69 eV off for electrons, against 0.64, and 0.87 for holes, against 0.92. Without silica, both were about twice as far off as predicting no change. Against internal photoemission, the conduction edges of insulators other than silica lay 0.5 eV too low on silicon, on average, and 0.5 eV too high on germanium. Barriers for holes were 0.7 eV too high on average, and Al₂O₃'s and HfO₂'s on silicon 0.9 to 2.3 eV too high. Nine of the alloy channels weren't compared, SiGe among them. The channel's gap, which the barrier for electrons subtracts, is unchecked, as are the density, the permittivity and the bonds.", "properties": {}}, "known_limit": "Where our DFT code holds a lanthanide's 4f shell in the core, it uses pslibrary's PAW files with an added f projector. That projector was set by agreement with VASP, so a repeat in VASP isn't wholly independent.", "caveats": ["The potential feels no long-range field, and it sets where the ions near the interface end up, and so the interface's dipole. Melting eight pairs again in r²SCAN moved their mean barriers by up to 0.7 eV, and the standard errors leave that out.", "A stack has a gap if r²SCAN gives it over 0.3 eV at its one k-point. The others are averaged in, and the mean is unsound if they are the majority.", "The learned potential treated Tm as Lu. DFT has Tm with its 4f shell in the core, so the edges leave out any 4f levels.", "By our own rule, a cell is partly crystallised if its cations' strongest Bragg peak is over half a perfect crystal's. Glassy ones have 0.15 to 0.4 of it, and some lie between.", "The hybrid's gaps of these glasses can miss those of real films by about 2 eV either way. Silica's is 9.9 eV against a measured 8.9 (Afanas'ev and Stesmans, 2000)."], "this_stack": {"electron_barrier_ev": 4.196, "hole_barrier_ev": 3.468, "r2scan_gap_at_one_k_point_ev": 1.494}, "mean_of_all_stacks": {"electron_barrier_ev": 4.36, "hole_barrier_ev": 3.303, "percent_with_a_gap": 100.0}, "partly_crystallised": false, "strongest_bragg_peak_of_the_cations": 0.158, "mean_atom_of_the_channel_faces": {"bonds_to_insulator_anions": 2.5, "bonds_to_insulator_cations": 0.375, "bonds_along_the_face": 0.0, "share_with_under_four_bonds": 0.062}, "largest_force_left_ev_angstrom": 0.045, "quench_ps": 13.8, "structure_from_learned_potential": {"lattice_angstrom": [[12.012, 0.0, 0.0], [0.0, 12.012, 0.0], [0.0, 0.0, 35.048]], "sites_fractional": [["In", 0.0062, 0.9978, 0.433], ["In", 0.232, 0.2423, 0.4335], ["In", 0.0145, 0.4965, 0.4212], ["In", 0.2876, 0.7874, 0.4329], ["In", 0.5316, 0.0275, 0.4244], ["In", 0.7483, 0.2529, 0.4177], ["In", 0.4998, 0.4698, 0.4265], ["In", 0.7326, 0.7357, 0.4303], ["P", 0.1342, 0.3657, 0.3833], ["As", 0.3681, 0.1254, 0.387], ["P", 0.1321, 0.8752, 0.3898], ["As", 0.378, 0.6246, 0.3912], ["P", 0.628, 0.3804, 0.3779], ["As", 0.8847, 0.117, 0.3856], ["P", 0.6305, 0.8745, 0.3875], ["As", 0.8795, 0.6316, 0.3861], ["In", 0.0064, 0.2491, 0.3421], ["In", 0.246, 0.0014, 0.3432], ["In", 0.0094, 0.7539, 0.3436], ["In", 0.25, 0.5029, 0.3435], ["In", 0.4988, 0.2465, 0.3428], ["In", 0.7482, 0.9982, 0.3426], ["In", 0.5043, 0.7488, 0.3443], ["In", 0.7536, 0.5093, 0.3412], ["P", 0.125, 0.125, 0.2999], ["As", 0.375, 0.375, 0.2999], ["P", 0.125, 0.625, 0.2999], ["As", 0.375, 0.875, 0.2999], ["P", 0.625, 0.125, 0.2999], ["As", 0.875, 0.375, 0.2999], ["P", 0.625, 0.625, 0.2999], ["As", 0.875, 0.875, 0.2999], ["In", 0.004, 0.0, 0.257], ["In", 0.246, 0.25, 0.257], ["In", 0.004, 0.5, 0.257], ["In", 0.246, 0.75, 0.257], ["In", 0.504, 0.0, 0.257], ["In", 0.746, 0.25, 0.257], ["In", 0.504, 0.5, 0.257], ["In", 0.746, 0.75, 0.257], ["P", 0.125, 0.375, 0.2142], ["As", 0.375, 0.125, 0.2142], ["P", 0.125, 0.875, 0.2142], ["As", 0.375, 0.625, 0.2142], ["P", 0.625, 0.375, 0.2142], ["As", 0.875, 0.125, 0.2142], ["P", 0.625, 0.875, 0.2142], ["As", 0.875, 0.625, 0.2142], ["In", 0.004, 0.25, 0.1714], ["In", 0.246, 0.0, 0.1714], ["In", 0.004, 0.75, 0.1714], ["In", 0.246, 0.5, 0.1714], ["In", 0.504, 0.25, 0.1714], ["In", 0.746, 0.0, 0.1714], ["In", 0.504, 0.75, 0.1714], ["In", 0.746, 0.5, 0.1714], ["P", 0.125, 0.125, 0.1285], ["As", 0.375, 0.375, 0.1285], ["P", 0.125, 0.625, 0.1285], ["As", 0.375, 0.875, 0.1285], ["P", 0.625, 0.125, 0.1285], ["As", 0.875, 0.375, 0.1285], ["P", 0.625, 0.625, 0.1285], ["As", 0.875, 0.875, 0.1285], ["In", 0.0045, 0.001, 0.0852], ["In", 0.238, 0.2585, 0.0877], ["In", 0.0008, 0.5017, 0.0861], ["In", 0.2457, 0.7516, 0.0849], ["In", 0.5069, 0.9955, 0.0856], ["In", 0.7592, 0.2362, 0.0869], ["In", 0.4964, 0.5122, 0.0868], ["In", 0.7476, 0.7466, 0.0873], ["P", 0.1187, 0.3761, 0.0409], ["As", 0.3691, 0.1293, 0.05], ["P", 0.1169, 0.8678, 0.0405], ["As", 0.389, 0.6509, 0.039], ["P", 0.6192, 0.3653, 0.057], ["As", 0.8944, 0.129, 0.0376], ["P", 0.6311, 0.869, 0.0422], ["As", 0.8512, 0.6017, 0.0459], ["In", 0.0096, 0.2656, 0.9868], ["In", 0.2327, 0.0168, 0.0077], ["In", 0.9737, 0.7358, 0.0076], ["In", 0.2708, 0.4921, 0.0127], ["In", 0.4974, 0.2602, 0.0105], ["In", 0.7766, 0.9743, 0.0029], ["In", 0.5765, 0.7187, 0.9917], ["In", 0.734, 0.4331, 0.0026], ["O", 0.9684, 0.6158, 0.8248], ["Si", 0.9911, 0.8792, 0.7315], ["O", 0.751, 0.5643, 0.8128], ["O", 0.0382, 0.5435, 0.724], ["O", 0.2193, 0.3046, 0.4978], ["O", 0.3657, 0.3641, 0.9867], ["O", 0.0402, 0.8918, 0.6266], ["Si", 0.572, 0.5103, 0.9467], ["O", 0.1518, 0.5521, 0.5345], ["O", 0.1998, 0.0625, 0.6775], ["Tm", 0.1641, 0.9812, 0.5921], ["O", 0.4675, 0.8816, 0.6615], ["Si", 0.539, 0.9081, 0.8849], ["Si", 0.2833, 0.46, 0.7628], ["O", 0.8248, 0.3527, 0.8769], ["Si", 0.2292, 0.16, 0.9277], ["Si", 0.894, 0.2856, 0.5576], ["O", 0.3231, 0.0641, 0.9221], ["Tm", 0.0104, 0.7343, 0.5924], ["Si", 0.8478, 0.3751, 0.4827], ["O", 0.3184, 0.9513, 0.611], ["O", 0.1512, 0.4249, 0.773], ["Si", 0.1773, 0.5139, 0.5792], ["Si", 0.0304, 0.4367, 0.7504], ["O", 0.0942, 0.9643, 0.7326], ["Si", 0.7352, 0.9033, 0.835], ["O", 0.7829, 0.2165, 0.5481], ["O", 0.8128, 0.7524, 0.4797], ["O", 0.0512, 0.8307, 0.8357], ["O", 0.0153, 0.2987, 0.9265], ["O", 0.8458, 0.8109, 0.6246], ["Si", 0.4195, 0.5616, 0.705], ["O", 0.5277, 0.05, 0.4881], ["O", 0.3415, 0.2212, 0.6703], ["O", 0.7386, 0.1881, 0.8329], ["O", 0.6454, 0.2733, 0.9768], ["Si", 0.9783, 0.9225, 0.8154], ["O", 0.1567, 0.0821, 0.539], ["O", 0.33, 0.5538, 0.7925], ["O", 0.0302, 0.7522, 0.4964], ["Si", 0.0032, 0.3107, 0.6781], ["O", 0.5064, 0.1378, 0.9539], ["O", 0.7109, 0.7751, 0.8231], ["O", 0.6789, 0.9909, 0.8041], ["Si", 0.4991, 0.6575, 0.8879], ["Si", 0.8767, 0.5749, 0.7951], ["O", 0.6696, 0.6884, 0.59], ["Si", 0.3383, 0.3698, 0.493], ["O", 0.2084, 0.1634, 0.6099], ["O", 0.8799, 0.8567, 0.9761], ["Si", 0.6946, 0.1606, 0.5783], ["Tm", 0.0473, 0.4564, 0.8448], ["O", 0.1415, 0.8285, 0.5563], ["O", 0.6026, 0.1789, 0.4365], ["Si", 0.4367, 0.0531, 0.8209], ["O", 0.5311, 0.5072, 0.5837], ["O", 0.8657, 0.6394, 0.7553], ["Tm", 0.584, 0.233, 0.4966], ["Si", 0.4443, 0.9523, 0.624], ["Tm", 0.3934, 0.1889, 0.7577], ["O", 0.9297, 0.8956, 0.7719], ["Si", 0.4151, 0.9787, 0.492], ["Si", 0.5742, 0.623, 0.5659], ["Si", 0.4291, 0.0242, 0.948], ["O", 0.0454, 0.0395, 0.8132], ["Si", 0.6581, 0.6515, 0.8281], ["O", 0.8647, 0.0257, 0.6366], ["O", 0.31, 0.9326, 0.7274], ["O", 0.9963, 0.2118, 0.5713], ["Si", 0.2561, 0.5698, 0.8927], ["Si", 0.2175, 0.1807, 0.6553], ["O", 0.7146, 0.0617, 0.9594], ["O", 0.6997, 0.7535, 0.9533], ["O", 0.2961, 0.2784, 0.9219], ["Si", 0.47, 0.1878, 0.6619], ["O", 0.2772, 0.4183, 0.5797], ["O", 0.9005, 0.1537, 0.885], ["Si", 0.2082, 0.0205, 0.7217], ["O", 0.9174, 0.9054, 0.6936], ["O", 0.0723, 0.425, 0.5877], ["O", 0.1767, 0.9158, 0.4876], ["O", 0.9308, 0.3491, 0.518], ["Tm", 0.1529, 0.1602, 0.8117], ["Si", 0.8142, 0.1397, 0.6527], ["O", 0.4885, 0.7871, 0.8773], ["O", 0.1538, 0.6225, 0.6035], ["O", 0.2072, 0.4825, 0.8625], ["O", 0.5308, 0.2982, 0.6433], ["O", 0.1339, 0.1397, 0.8949], ["O", 0.6241, 0.5955, 0.524], ["Si", 0.02, 0.2178, 0.8891], ["O", 0.6192, 0.6153, 0.8711], ["O", 0.7036, 0.0303, 0.5747], ["O", 0.406, 0.9009, 0.4533], ["O", 0.5197, 0.1669, 0.7067], ["O", 0.352, 0.3458, 0.7667], ["O", 0.6576, 0.3281, 0.704], ["O", 0.8614, 0.9384, 0.8391], ["O", 0.912, 0.3731, 0.4423], ["O", 0.6835, 0.1757, 0.7594], ["Si", 0.4043, 0.8723, 0.7537], ["Si", 0.4995, 0.8356, 0.5505], ["O", 0.2815, 0.4978, 0.9351], ["Si", 0.1465, 0.8026, 0.5115], ["Tm", 0.1551, 0.2633, 0.5594], ["O", 0.9166, 0.2132, 0.6685], ["O", 0.3798, 0.9607, 0.9841], ["Si", 0.7859, 0.226, 0.8751], ["O", 0.2394, 0.7132, 0.4924], ["Si", 0.6566, 0.1983, 0.7154], ["Tm", 0.0173, 0.7104, 0.8772], ["O", 0.5091, 0.8334, 0.7288], ["O", 0.397, 0.901, 0.5292], ["O", 0.0357, 0.7537, 0.7273], ["Si", 0.6448, 0.1674, 0.9476], ["Si", 0.8317, 0.7582, 0.9446], ["O", 0.916, 0.5856, 0.6053], ["O", 0.1237, 0.1117, 0.4602], ["O", 0.6856, 0.4774, 0.6495], ["Si", 0.9533, 0.6489, 0.7193], ["O", 0.8899, 0.6533, 0.6806], ["O", 0.7375, 0.1992, 0.6212], ["Tm", 0.8732, 0.4524, 0.9241], ["O", 0.7318, 0.1197, 0.6893], ["O", 0.5237, 0.9018, 0.5911], ["O", 0.5139, 0.9373, 0.9284], ["O", 0.4861, 0.4629, 0.6841], ["O", 0.4663, 0.7072, 0.5603], ["O", 0.436, 0.973, 0.7834], ["O", 0.9295, 0.9419, 0.4806], ["O", 0.8838, 0.3834, 0.981], ["O", 0.7547, 0.2783, 0.4775], ["O", 0.3776, 0.3448, 0.4488], ["O", 0.4275, 0.3171, 0.5225], ["O", 0.1302, 0.2732, 0.6692], ["O", 0.5352, 0.6518, 0.809], ["Si", 0.9098, 0.8205, 0.5001], ["Si", 0.6568, 0.5311, 0.4863], ["Tm", 0.7325, 0.8604, 0.5725], ["O", 0.0016, 0.3298, 0.7244], ["O", 0.8629, 0.3792, 0.5894], ["O", 0.3847, 0.5974, 0.8773], ["O", 0.7871, 0.4946, 0.4891], ["Si", 0.4291, 0.6415, 0.7817], ["O", 0.2992, 0.5114, 0.7196], ["Si", 0.5986, 0.4012, 0.6694], ["O", 0.9888, 0.533, 0.8923], ["Tm", 0.7531, 0.6428, 0.6439], ["O", 0.6292, 0.6044, 0.4478], ["O", 0.6815, 0.2, 0.9043], ["Si", 0.3573, 0.386, 0.9404], ["O", 0.2286, 0.1283, 0.7499], ["O", 0.5789, 0.4209, 0.4786], ["O", 0.6677, 0.9231, 0.8748], ["O", 0.3268, 0.1287, 0.8187], ["O", 0.4157, 0.678, 0.682], ["O", 0.5726, 0.537, 0.9928], ["O", 0.5804, 0.2238, 0.5642], ["Si", 0.9533, 0.4587, 0.6098], ["O", 0.3274, 0.5064, 0.495], ["O", 0.8916, 0.8222, 0.5466], ["O", 0.5166, 0.6325, 0.9338], ["O", 0.0552, 0.274, 0.8477], ["O", 0.8716, 0.7788, 0.902], ["O", 0.9049, 0.6495, 0.9601], ["O", 0.3192, 0.0758, 0.4902], ["Tm", 0.4592, 0.3592, 0.581], ["O", 0.5292, 0.1477, 0.8067], ["O", 0.4868, 0.4152, 0.9293], ["O", 0.9714, 0.42, 0.6542], ["O", 0.7007, 0.4835, 0.9397], ["Si", 0.1877, 0.0507, 0.4959], ["Si", 0.2093, 0.5741, 0.4939], ["Si", 0.9172, 0.9051, 0.6472], ["O", 0.1697, 0.146, 0.97], ["O", 0.6145, 0.8407, 0.5286], ["Si", 0.5136, 0.7767, 0.6856], ["O", 0.3673, 0.7625, 0.7774], ["O", 0.1363, 0.5491, 0.4574], ["O", 0.487, 0.592, 0.7436], ["O", 0.6316, 0.7308, 0.6748], ["O", 0.4837, 0.0824, 0.6349], ["Si", 0.6657, 0.1244, 0.8018], ["O", 0.1815, 0.6762, 0.9009], ["O", 0.466, 0.9949, 0.8597], ["O", 0.9368, 0.4489, 0.7846]]}, "structure_after_r2scan": {"lattice_angstrom": [[12.012, 0.0, 0.0], [0.0, 12.012, 0.0], [0.0, 0.0, 35.048]], "sites_fractional": [["In", 0.9996, 0.9967, 0.431], ["In", 0.2271, 0.2459, 0.4311], ["In", 0.0085, 0.497, 0.4212], ["In", 0.2792, 0.7868, 0.4311], ["In", 0.5275, 0.0271, 0.4229], ["In", 0.7455, 0.253, 0.4177], ["In", 0.5005, 0.4707, 0.4251], ["In", 0.7277, 0.7344, 0.4296], ["P", 0.1285, 0.3694, 0.3822], ["As", 0.3648, 0.1276, 0.3863], ["P", 0.1272, 0.8751, 0.3886], ["As", 0.3773, 0.6262, 0.3912], ["P", 0.6278, 0.3801, 0.3771], ["As", 0.881, 0.1188, 0.3847], ["P", 0.6286, 0.8745, 0.3868], ["As", 0.8766, 0.6331, 0.3861], ["In", 0.0042, 0.2482, 0.3416], ["In", 0.2449, 0.0008, 0.3432], ["In", 0.0078, 0.7522, 0.3432], ["In", 0.2503, 0.5041, 0.3437], ["In", 0.4982, 0.2459, 0.3427], ["In", 0.7473, 0.9984, 0.3423], ["In", 0.5028, 0.7481, 0.3441], ["In", 0.7537, 0.5096, 0.3412], ["P", 0.125, 0.125, 0.2999], ["As", 0.375, 0.375, 0.2999], ["P", 0.125, 0.625, 0.2999], ["As", 0.375, 0.875, 0.2999], ["P", 0.625, 0.125, 0.2999], ["As", 0.875, 0.375, 0.2999], ["P", 0.625, 0.625, 0.2999], ["As", 0.875, 0.875, 0.2999], ["In", 0.004, 0.0, 0.257], ["In", 0.246, 0.25, 0.257], ["In", 0.004, 0.5, 0.257], ["In", 0.246, 0.75, 0.257], ["In", 0.504, 0.0, 0.257], ["In", 0.746, 0.25, 0.257], ["In", 0.504, 0.5, 0.257], ["In", 0.746, 0.75, 0.257], ["P", 0.125, 0.375, 0.2142], ["As", 0.375, 0.125, 0.2142], ["P", 0.125, 0.875, 0.2142], ["As", 0.375, 0.625, 0.2142], ["P", 0.625, 0.375, 0.2142], ["As", 0.875, 0.125, 0.2142], ["P", 0.625, 0.875, 0.2142], ["As", 0.875, 0.625, 0.2142], ["In", 0.004, 0.25, 0.1714], ["In", 0.246, 0.0, 0.1714], ["In", 0.004, 0.75, 0.1714], ["In", 0.246, 0.5, 0.1714], ["In", 0.504, 0.25, 0.1714], ["In", 0.746, 0.0, 0.1714], ["In", 0.504, 0.75, 0.1714], ["In", 0.746, 0.5, 0.1714], ["P", 0.125, 0.125, 0.1285], ["As", 0.375, 0.375, 0.1285], ["P", 0.125, 0.625, 0.1285], ["As", 0.375, 0.875, 0.1285], ["P", 0.625, 0.125, 0.1285], ["As", 0.875, 0.375, 0.1285], ["P", 0.625, 0.625, 0.1285], ["As", 0.875, 0.875, 0.1285], ["In", 0.0024, 0.0017, 0.0839], ["In", 0.2371, 0.2582, 0.0875], ["In", 0.998, 0.5038, 0.0859], ["In", 0.2437, 0.754, 0.0842], ["In", 0.5049, 0.9975, 0.0848], ["In", 0.7558, 0.239, 0.0859], ["In", 0.4952, 0.5141, 0.0867], ["In", 0.746, 0.7484, 0.0863], ["P", 0.1126, 0.3733, 0.0411], ["As", 0.3679, 0.1323, 0.0483], ["P", 0.1132, 0.867, 0.0386], ["As", 0.3889, 0.6527, 0.0381], ["P", 0.6133, 0.3665, 0.0553], ["As", 0.8898, 0.1303, 0.036], ["P", 0.627, 0.8691, 0.0406], ["As", 0.8442, 0.5974, 0.0451], ["In", 0.0041, 0.2667, 0.9849], ["In", 0.2303, 0.0189, 0.0063], ["In", 0.9654, 0.7322, 0.0064], ["In", 0.2674, 0.4905, 0.0169], ["In", 0.4892, 0.266, 0.0072], ["In", 0.7709, 0.9761, 0.0006], ["In", 0.574, 0.7178, 0.9893], ["In", 0.7261, 0.4296, 0.9995], ["O", 0.946, 0.6227, 0.8211], ["Si", 0.9731, 0.8902, 0.7264], ["O", 0.7314, 0.5746, 0.8026], ["O", 0.0306, 0.5549, 0.7193], ["O", 0.2089, 0.3143, 0.493], ["O", 0.3547, 0.3714, 0.9841], ["O", 0.0193, 0.8985, 0.624], ["Si", 0.5659, 0.5084, 0.9427], ["O", 0.1385, 0.5575, 0.5302], ["O", 0.183, 0.0719, 0.6699], ["Tm", 0.1396, 0.9986, 0.5895], ["O", 0.4392, 0.8817, 0.6556], ["Si", 0.5217, 0.9096, 0.8797], ["Si", 0.2673, 0.4637, 0.7598], ["O", 0.8233, 0.3602, 0.8732], ["Si", 0.2185, 0.164, 0.9265], ["Si", 0.8863, 0.2752, 0.5588], ["O", 0.3127, 0.0688, 0.9207], ["Tm", 0.9939, 0.7411, 0.5902], ["Si", 0.8454, 0.3666, 0.4843], ["O", 0.2969, 0.9633, 0.6049], ["O", 0.134, 0.4308, 0.7693], ["Si", 0.1603, 0.5206, 0.5751], ["Si", 0.0166, 0.4475, 0.7451], ["O", 0.0691, 0.9836, 0.7247], ["Si", 0.7207, 0.9115, 0.8296], ["O", 0.7786, 0.203, 0.5485], ["O", 0.8034, 0.7494, 0.4798], ["O", 0.0398, 0.8406, 0.8299], ["O", 0.0038, 0.3043, 0.924], ["O", 0.8239, 0.8181, 0.6211], ["Si", 0.401, 0.5639, 0.7008], ["O", 0.5147, 0.0529, 0.4859], ["O", 0.3298, 0.2276, 0.6679], ["O", 0.7228, 0.1971, 0.8308], ["O", 0.6417, 0.2727, 0.9757], ["Si", 0.9641, 0.932, 0.8107], ["O", 0.1411, 0.0941, 0.5347], ["O", 0.3138, 0.5607, 0.7881], ["O", 0.0207, 0.7572, 0.4947], ["Si", 0.9905, 0.3201, 0.673], ["O", 0.5006, 0.1425, 0.9509], ["O", 0.6973, 0.7838, 0.8169], ["O", 0.6674, 0.001, 0.7988], ["Si", 0.4902, 0.655, 0.8827], ["Si", 0.8608, 0.586, 0.7887], ["O", 0.6501, 0.6928, 0.5867], ["Si", 0.3293, 0.3777, 0.4897], ["O", 0.2058, 0.1811, 0.6046], ["O", 0.8736, 0.8543, 0.9754], ["Si", 0.6793, 0.1618, 0.5773], ["Tm", 0.0278, 0.4599, 0.8404], ["O", 0.1256, 0.8406, 0.5544], ["O", 0.5982, 0.1789, 0.4346], ["Si", 0.4165, 0.0541, 0.8158], ["O", 0.5127, 0.5107, 0.5809], ["O", 0.8589, 0.6537, 0.7493], ["Tm", 0.5742, 0.2342, 0.4945], ["Si", 0.4219, 0.9568, 0.6188], ["Tm", 0.3794, 0.1925, 0.7531], ["O", 0.9154, 0.9035, 0.7673], ["Si", 0.4014, 0.9827, 0.4885], ["Si", 0.557, 0.6249, 0.5624], ["Si", 0.4218, 0.0298, 0.945], ["O", 0.0281, 0.051, 0.8074], ["Si", 0.6417, 0.661, 0.8205], ["O", 0.8477, 0.0339, 0.6334], ["O", 0.2847, 0.9376, 0.7214], ["O", 0.989, 0.2089, 0.5764], ["Si", 0.2476, 0.5698, 0.8858], ["Si", 0.2069, 0.1933, 0.6503], ["O", 0.7079, 0.0622, 0.9565], ["O", 0.6933, 0.7547, 0.9503], ["O", 0.2852, 0.2817, 0.9202], ["Si", 0.457, 0.191, 0.6583], ["O", 0.2592, 0.4243, 0.5756], ["O", 0.8909, 0.1588, 0.8815], ["Si", 0.1881, 0.0305, 0.7146], ["O", 0.8912, 0.9093, 0.6901], ["O", 0.0533, 0.4333, 0.5821], ["O", 0.1612, 0.9234, 0.4849], ["O", 0.9317, 0.3302, 0.5182], ["Tm", 0.1359, 0.1729, 0.8039], ["Si", 0.8, 0.1473, 0.6508], ["O", 0.4767, 0.7859, 0.875], ["O", 0.1361, 0.6287, 0.5995], ["O", 0.1918, 0.4856, 0.8557], ["O", 0.5175, 0.3016, 0.6398], ["O", 0.1211, 0.1426, 0.8949], ["O", 0.6122, 0.5948, 0.5215], ["Si", 0.0107, 0.222, 0.8868], ["O", 0.6082, 0.6176, 0.8631], ["O", 0.6774, 0.0312, 0.5754], ["O", 0.3946, 0.906, 0.4496], ["O", 0.5083, 0.1699, 0.7026], ["O", 0.3319, 0.3475, 0.7651], ["O", 0.6421, 0.3349, 0.7007], ["O", 0.8474, 0.9446, 0.8349], ["O", 0.9075, 0.3742, 0.4436], ["O", 0.6618, 0.1903, 0.7577], ["Si", 0.3811, 0.8793, 0.7475], ["Si", 0.4802, 0.8369, 0.5458], ["O", 0.2729, 0.5005, 0.9279], ["Si", 0.1355, 0.8112, 0.5099], ["Tm", 0.1385, 0.2749, 0.5546], ["O", 0.9046, 0.2216, 0.6641], ["O", 0.3778, 0.9663, 0.9819], ["Si", 0.7783, 0.2345, 0.8723], ["O", 0.2308, 0.7225, 0.4916], ["Si", 0.6426, 0.2061, 0.713], ["Tm", 0.0106, 0.7179, 0.8721], ["O", 0.4851, 0.8387, 0.7227], ["O", 0.378, 0.9027, 0.5246], ["O", 0.0268, 0.7683, 0.7209], ["Si", 0.6396, 0.1698, 0.9452], ["Si", 0.8261, 0.7598, 0.9424], ["O", 0.8948, 0.5904, 0.5997], ["O", 0.1133, 0.117, 0.4562], ["O", 0.6703, 0.4832, 0.6461], ["Si", 0.9468, 0.6609, 0.7135], ["O", 0.8833, 0.662, 0.6746], ["O", 0.718, 0.2043, 0.6202], ["Tm", 0.8721, 0.4608, 0.9229], ["O", 0.7241, 0.1278, 0.6891], ["O", 0.5009, 0.9029, 0.5864], ["O", 0.5024, 0.9452, 0.9229], ["O", 0.4696, 0.4658, 0.6802], ["O", 0.4491, 0.7077, 0.5548], ["O", 0.4174, 0.9822, 0.776], ["O", 0.9146, 0.9427, 0.4773], ["O", 0.8817, 0.3889, 0.9804], ["O", 0.7511, 0.2716, 0.4778], ["O", 0.3722, 0.3523, 0.446], ["O", 0.4148, 0.3215, 0.5196], ["O", 0.1181, 0.2843, 0.6641], ["O", 0.5172, 0.6688, 0.8029], ["Si", 0.8994, 0.8232, 0.4984], ["Si", 0.656, 0.525, 0.4863], ["Tm", 0.7137, 0.8632, 0.5687], ["O", 0.9883, 0.3405, 0.7192], ["O", 0.8473, 0.3784, 0.5858], ["O", 0.3777, 0.5935, 0.8707], ["O", 0.7836, 0.4841, 0.4941], ["Si", 0.4097, 0.6512, 0.7766], ["O", 0.2828, 0.5103, 0.716], ["Si", 0.5833, 0.4062, 0.6657], ["O", 0.9826, 0.5417, 0.8885], ["Tm", 0.7368, 0.6498, 0.6405], ["O", 0.6365, 0.5943, 0.4463], ["O", 0.6776, 0.2091, 0.9028], ["Si", 0.3465, 0.3913, 0.9374], ["O", 0.2137, 0.1375, 0.7423], ["O", 0.5771, 0.4165, 0.4774], ["O", 0.6492, 0.9304, 0.8685], ["O", 0.307, 0.1301, 0.8126], ["O", 0.3939, 0.6785, 0.6769], ["O", 0.5682, 0.5368, 0.9888], ["O", 0.5715, 0.2307, 0.561], ["Si", 0.9347, 0.4645, 0.6048], ["O", 0.3199, 0.5144, 0.4926], ["O", 0.8797, 0.8293, 0.5446], ["O", 0.5127, 0.6283, 0.928], ["O", 0.0468, 0.2776, 0.8454], ["O", 0.8689, 0.7858, 0.9005], ["O", 0.8947, 0.6477, 0.9576], ["O", 0.3071, 0.0813, 0.4866], ["Tm", 0.4421, 0.3614, 0.5782], ["O", 0.5116, 0.1502, 0.8053], ["O", 0.4786, 0.4122, 0.9272], ["O", 0.9573, 0.4293, 0.6492], ["O", 0.6941, 0.4787, 0.9356], ["Si", 0.1754, 0.0581, 0.4924], ["Si", 0.2027, 0.5834, 0.4911], ["Si", 0.8957, 0.9118, 0.6438], ["O", 0.1621, 0.1512, 0.9693], ["O", 0.5955, 0.8442, 0.524], ["Si", 0.4893, 0.7794, 0.68], ["O", 0.3441, 0.7702, 0.7716], ["O", 0.1357, 0.5635, 0.4528], ["O", 0.4679, 0.5988, 0.739], ["O", 0.6091, 0.7355, 0.6699], ["O", 0.4658, 0.0853, 0.6312], ["Si", 0.6487, 0.1339, 0.7998], ["O", 0.1776, 0.6801, 0.8933], ["O", 0.4412, 0.9868, 0.8532], ["O", 0.92, 0.4601, 0.7781]]}, "definitions": "The barrier for holes is the channel's valence edge less the insulator's, and that for electrons is the insulator's conduction edge less the channel's. By our own rule, the glass's valence edge passes over one filled level for every 20 anions, which in oxides usually puts it 0.2 to 0.7 eV under the highest, and with nitrogen can put it further. Its conduction edge passes over up to as many empty levels that are spread over fewer than ten atoms.", "run_times": ["r²SCAN and HSE06 on the channel's crystal in our DFT code (8 atoms): 118 s on 16 vCPUs (AMD EPYC).", "melt, quench and vibrations of the glass with PET-MAD, 6 runs (116 atoms): 1,670 to 2,416 s each on 4 vCPUs (AMD EPYC, Intel Xeon).", "r²SCAN relaxation of the glass in our DFT code, 6 runs (116 atoms): 146 to 759 s each on 16 vCPUs (AMD EPYC, Intel Xeon).", "levels of the glass in our DFT code, once with HSE06 and twice with dielectric-dependent PBE0, 6 runs (116 atoms): 254 to 1,258 s each on 16 vCPUs (AMD EPYC, Intel Xeon).", "melt and quench of the insulator on the channel with PET-MAD, 10 runs (274 atoms): 614 to 1,724 s each on 16 vCPUs (AMD EPYC, Intel Xeon).", "r²SCAN relaxation of the stack in our DFT code, 10 runs (274 atoms): 317 to 895 s each on 16 vCPUs (AMD EPYC, Intel Xeon)."]}